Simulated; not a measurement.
{"formula": "Mg2ZnN2", "space_group": "I4/mmm", "property": "point defect", "of": {"defect": "Al on Mg's site"}, "method": {"name": "r²SCAN supercell at one k-point, searched from several starting structures in PBEsol, corrected for its size, and set against HSE06's band edges", "program": "VASP 6.6.1, with our DFT code for the band edges and the permittivity, and pydefect 0.10.1 for the correction"}, "notes": ["Charges from +1 to −1 were calculated, in a supercell of 65 atoms whose images lie 10.0 Å apart. There, at one mean-value k-point, away from Γ, VASP relaxed ten defect structures with PBEsol, and then, with r²SCAN, the best at each charge that the defect held. A relaxation stops, often at its first step in the second functional, once it is predicted to gain under 4 meV more in the first or 8 meV in the second, and that gain is counted. One that runs out of steps may have up to 50 meV left. The size correction (after Kumagai and Oba) uses a static permittivity of 11.7 to 12.7 by axis.", "Only the nearest neighbours are listed, so longer bonds may be left out."], "caution": "Some of these results are doubtful; see the notes after them.", "structure": {"cell": {"a": 3.128, "c": 12.132}, "sites": [["Mg", "4e", 0, 0, 0.3277], ["Zn", "2a", 0, 0, 0], ["N", "4e", 0, 0, 0.1504]], "relaxed_in": "r²SCAN", "starting_structure": "a calculated one, made by putting other elements into a structure from the Materials Project or the Crystallography Open Database and relaxing it with the learned potential PET-OMat"}, "values": {"host_band_gap_eV": 1.33, "stable_charges": [1, 0], "further_charges_may_be_stable": true, "transition_levels": [{"charges": "+1/0", "above_valence_band_eV": 1.29, "below_conduction_band_eV": 0.04, "kind": "shallow donor"}], "formation_energy_with_fermi_level_at_valence_band_top_eV": {"+1": -0.08, "0": 1.21}, "formation_energy_with_fermi_level_in_mid_gap_eV": 0.59, "growth_for_these_energies": {"chemical_potentials_from_elements_at_0_K_eV": {"Al": -2.96, "Mg": -1.33}, "in_equilibrium_with": ["the phases into which the crystal would decompose, in its place", "elemental Zn", "solid Mg₃N₂ from the Materials Project", "solid Mg₅Zn₄N₆ from our own calculations", "solid AlN from the Materials Project"]}}, "ground_state": {"method": "r²SCAN", "program": "our DFT code", "energy_above_hull_meV_per_atom": 62, "magnetic_order": "none"}, "notes_on_the_results": {"notes": ["Aligned by the mean electrostatic potential, HSE06's valence-band top lies 0.57 eV below r²SCAN's, and its conduction-band bottom 0.01 eV above r²SCAN's, whose gap is 0.75 eV with the supercell's settings. Unless it is said below, a deep level stays put while those edges move, so its depth changes by that edge's shift.", "The level (+1/0) is shallow: no deeper state of its electron was found by a search that began in PBEsol, and a hydrogen-like model with a calculated band mass of 0.42 free-electron masses binds it by roughly 0.038 eV.", "At a charge of +1, it has 5 N at 1.94 to 2.08 Å, where Mg had 5 N at 2.15 to 2.23 Å.", "By these energies the crystal can't form from N₂ at 1000 K and 1 bar (−1.03 eV for N), so, of the growths that its competing phases allow, the one that needs the least of that gas is taken, whether or not it is the best. These energies put the crystal 45 meV per atom above its competing phases of other formulas, so it is taken as level with them, which narrows the chemical potentials' range or fixes them.", "At a charge of −1 the extra electrons spread widely from each of the search's usual starting structures that settled in PBEsol, whose conduction band lies too low. So four distorted starting structures were relaxed again at a k-point where that band lies 0.14 eV higher. None gave a settled structure with those electrons localised in the gap. A DX centre isn't ruled out.", "With the Fermi level less than 0.08 eV above the valence-band top its energy is below zero, so it would form until it had pushed the Fermi level back.", "The remaining notes are on the crystal's structure and ground state.", "The crystal lies 62 meV per atom above another structure of this formula, one from our own calculations in space group I4/mmm too but with its atoms arranged differently.", "At its size, the gap in r²SCAN is typically 20 to 40% too narrow, by our tests, and can be under half the real one."], "on_the_method": {"known_error": "Twenty donors' levels were 0.15 eV from measured ones on average, but the seven deeper than 0.1 eV were 0.4 off and the worst 1.4; formation energies were 0.5 eV off for Schottky and Frenkel pairs, nearly all in halides, and a like calculation of neutral oxygen vacancies was 0.8 eV off."}}, "run_times": {"this_property": ["Our DFT code, r²SCAN single point (5 atoms, 144 k-points): 3 s on 4 vCPUs (Intel Xeon Platinum 8488C).", "Our DFT code, HSE06 single point with band energies (5 atoms, 243 k-points, bands at 2 k-points): 17 s on 16 vCPUs (Intel Xeon).", "Our DFT code, r²SCAN single point with band energies (5 atoms, 486 k-points, bands at 4 k-points): 3 s on 4 vCPUs (Intel Xeon 6975P-C).", "Our DFT code, r²SCAN DFPT Γ-point phonons, permittivity and Born charges with their ground state (5 atoms, 400 k-points, further k-points of its own for the field's response): 14 s on 16 vCPUs (AMD EPYC).", "pydefect, finite-size charge corrections, 9 runs: 1 to 4 s each on 4 vCPUs (AMD EPYC), summing to 19 s.", "Its runs, timed or not, include those on the perfect crystal, and any on an element, but not those behind its hull of competing phases."]}}